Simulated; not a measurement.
{"formula": "AlTiO3", "space_group": "P1", "property": "magnetic ground state among collinear orders", "method": {"name": "r²SCAN+U (U = 1.4 eV on Ti)", "program": "dft", "known_error": "On oxides and halides with a U in our tests, it told rightly whether a magnet has a net moment or is an antiferromagnet in 158 of 184, missed measured ordered moments by 0.3 μB on average, and gave an order to 10 of 11 that really have none. Its competing phases and elements may have used one too. Put on one zero, their energies agreed within 0.13 meV per atom in nine of ten, but about one magnetic run in fifty ended in another state."}, "notes": ["The moments are spins alone, and a site's is that within a sphere whose radius is about 0.4 of its atom's shortest bond.", "A label such as Ti2 counts that element's sites, in the structure's order.", "The crystal's structure is within 0.1 Å of space group P-1.", "A U can give moments to a compound with one d electron that really has none, as it does the metal SrVO₃, and VO₂, whose ions really pair.", "With a U, an order of the d orbitals can distort a crystal far more than it really does."], "caution": "Some of these results are doubtful; see the notes after them.", "values": {"magnetic_order": "antiferromagnetic", "kind_of_order_is_decided_in_this_method": true, "net_moment_μB_per_formula_unit": 0.0, "site_moments_μB": {"Ti2": [0.67, -0.67], "Ti1": [0.68, -0.68]}, "list_of_orders": [{"order": "the ground state's order (spins opposed in none of the Ti1–Ti2 pairs at 2.84 Å, none at 2.87 Å, all at 3.01 Å and all at 4.02 Å)", "energy_meV_per_magnetic_atom": -1.1}, {"order": "spins opposed in none of the Ti1–Ti2 pairs at 2.84 Å, none at 2.87 Å, all at 3.01 Å and none at 4.02 Å", "energy_meV_per_magnetic_atom": -0.6}, {"order": "parallel spins", "energy_meV_per_magnetic_atom": 0}, {"order": "spins opposed in none of the Ti1–Ti2 pairs at 2.84 Å, none at 2.87 Å, none at 3.01 Å and all at 4.02 Å", "energy_meV_per_magnetic_atom": 0.2}, {"order": "spins opposed in all of the Ti1–Ti2 pairs at 2.84 Å, none at 2.87 Å, none at 3.01 Å and all at 4.02 Å", "energy_meV_per_magnetic_atom": 15.5}]}, "structure": {"cell": {"a": 4.926, "b": 4.933, "c": 5.328, "alpha": 63.46, "beta": 63.83, "gamma": 60.2}, "sites": [["Al", "1a", 0, 0, 0], ["Al", "1a", 0.3038, 0.3044, 0.0909], ["Ti", "1a", 0.5147, 0.5011, 0.4851], ["Ti", "1a", 0.7854, 0.8113, 0.6061], ["O", "1a", 0.1069, 0.7061, 0.8117], ["O", "1a", 0.2078, 0.5893, 0.2889], ["O", "1a", 0.3817, 0.0916, 0.8098], ["O", "1a", 0.6009, 0.9258, 0.2712], ["O", "1a", 0.7113, 0.3762, 0.8073], ["O", "1a", 0.9366, 0.199, 0.2771]], "relaxed_in": "r²SCAN+U (U = 1.4 eV on Ti)", "starting_structure": "a calculated one from the Alexandria database"}, "ground_state": {"method": "r²SCAN+U", "program": "dft", "energy_above_hull_meV_per_atom": 33}, "notes_on_the_results": {"notes": ["By their coarse meshes of k-points, the list's energies can be several meV off.", "The crystal's relaxation began in space group R-3 with 10 atoms in the primitive cell, and didn't keep that symmetry.", "Spins are parallel out to 2.86 Å, and opposed in all of the Ti1–Ti2 pairs at 3.01 Å and in all at 4.02 Å. The spins form alternating (1 0 −1) layers, 2.7 Å apart.", "This is the lowest state found from 18 collinear starts. The list's distances and energies, per Ti, are from rougher runs with fewer k-points, on the structure relaxed from parallel spins. With the two compared states relaxed and with the full k-points, this state lies 1.1 meV per Ti below parallel spins. The list leaves out further states, from +5.6 up.", "The electrons with a U may settle in several states, and this is the lowest that a search found in this cell. The orbitals with a U have less symmetry than the starting structure, and the atoms were free to follow. A run that starts from free atoms' orbitals, with high parallel spins, ends instead in a metal. Before DFT's relaxation, which may have begun from a structure that a learned potential had relaxed, that lies 25 meV per atom above the lowest state that a search of the orbitals finds."]}}